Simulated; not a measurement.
{"material": "amorphous SiO₂/largely crystalline HfO₂ with an oxide layer of 50% Lu and 50% Tl", "family": "dipole layers between amorphous silica and largely crystalline hafnia", "design": {"dopant": "Tl", "codopant": "Lu", "share": 50}, "added_cations_1e14_per_cm2": {"Lu": 3.63, "Tl": 3.63}, "method": "Learned potentials made this structure. NEP89 quenched the two films, and PET-MAD relaxed them, and then, with every mass set to 25 u, melted the middle of the stack at 5000 K, held it at 3200 K for 4.5 ps, cooled it to 1400 K in 9 ps and then to 100 K, and relaxed it. r²SCAN at 500 eV (PAW, Γ point, dipole correction) then relaxed it for up to 12 steps, towards 0.12 eV/Å. Atoms tagged 0 stayed where the potentials put them, and those tagged 2 moved as one body. The undoped stacks' and crystalline oxides' values were calculated beforehand in the DFT code, with the same PAW files. A threshold shift is the vacuum step of a blank, which is the same stack with a layer of HfO₂, less this stack's.", "check_against_measurements": "This method missed its check: for six elements, differences between mean shifts were 0.32 V off, where 0.25 was allowed and predicting no change gives 0.44. That supports a large change's direction, and not its size. The other quantities are unchecked. No measured shift was compared for Lu. No measured shift was compared for Tl.", "limits": "There is no silicon channel, gate metal or fixed charge, and the layer was put at the interface by hand. The potentials have no explicit long-range electrostatics. PET-MAD's energies favour large dipoles more than r²SCAN's do, so it probably exaggerates differences between layers. The slab's free faces can set its gap. The melt's height is fixed by an assumed volume for each oxide, which the added thickness mostly repeats.", "note": "This is one small glass. Its step scatters from glass to glass by 0.6 to 1.2 V, depending on the layer, so only the mean of many is a prediction. A state's shares are as the DFT code divides it among the atoms, and another division would give other shares.", "zero_of_the_shifts": "The blank only adds HfO₂ to HfO₂, which should shift nothing, yet its vacuum step lies 0.26 ± 0.05 V from that of the stack with no layer, for an unknown cause. So the zero of these shifts is unsure by about that much, and those from the blank were mostly more negative than the measured ones.", "threshold_shift_of_all_cells_V": {"mean": -0.734, "standard_error": 0.084, "cells": 125, "mean_from_the_stack_with_no_layer": -0.454}, "r2SCAN": {"vacuum_step_hafnia_less_silica_eV": -0.957, "slab_gap_eV": 3.758, "highest_filled_state_shares": {"Si": 0.01, "O": 0.85, "Hf": 0.04, "Lu": 0.05, "Tl": 0.06}, "lowest_empty_state_shares": {"Si": 0.01, "O": 0.35, "Hf": 0.06, "Lu": 0.04, "Tl": 0.54}, "threshold_shift_V": -0.435, "largest_force_left_eV_per_angstrom": 0.049, "dopants": {"Lu": {"effective_coordination_number": 5.04, "oxygen_bond_angstrom": 2.17, "share_of_its_oxygens_on_Si": 0.4, "share_of_its_oxygens_on_Hf": 0.65}, "Tl": {"effective_coordination_number": 3.61, "oxygen_bond_angstrom": 2.711, "share_of_its_oxygens_on_Si": 0.29, "share_of_its_oxygens_on_Hf": 0.71}}, "Si_O_Si_bridges": 45, "oxygens_on_one_Si": 6, "O_O_bonds": 0}, "structure_from_the_learned_potentials": {"cell_angstrom": [10.5, 10.5, 29.0], "elements": "Si O O O O O O O O O Si Si O Si O O O O O Si O O Si Si Si O O Si O O O O O Si Si Si Si O O O Si O Si O O Si O Si O O O O O O O Si Si O O Si O Si Si O O Si O O O O O Si Hf Hf O Hf Hf O O O Hf O Hf O O O O O O O O O O O Hf Hf O O O O O O O O O O O Hf O O O Hf O Hf Hf O Hf O O Hf O Hf Hf O O Hf O O Hf O O Hf Hf O Hf O O O Hf O Hf O O Hf O O Lu O Tl O Tl O Tl O Lu Tl O Lu O Lu", "tags": "0100100000001111101000011001101000111101010101101010101100100110000111101112121222122222222111221122211212211212121112121222111221112121111212211111111111111111", "positions_angstrom": [[1.001, 0.464, 6.192], [0.85, 9.323, 9.876], [0.733, 9.462, 5.566], [10.414, 1.648, 5.851], [2.753, 8.853, 11.683], [9.079, 9.995, 8.53], [3.467, 5.588, 7.405], [7.79, 6.24, 5.204], [2.524, 7.428, 5.579], [0.857, 7.606, 7.517], [3.625, 1.691, 6.656], [9.263, 5.832, 5.787], [9.898, 2.441, 12.06], [4.256, 9.55, 11.623], [7.574, 1.308, 12.678], [7.724, 3.936, 12.157], [7.207, 6.509, 11.594], [1.061, 4.887, 7.754], [0.809, 0.133, 12.185], [0.24, 6.236, 8.147], [2.949, 3.075, 7.143], [9.174, 3.035, 7.884], [0.988, 7.881, 5.915], [8.152, 5.216, 11.263], [3.437, 2.921, 10.648], [4.939, 6.402, 5.256], [7.831, 2.153, 5.826], [0.589, 1.575, 11.385], [0.272, 6.45, 9.736], [4.55, 7.909, 7.336], [4.596, 1.965, 9.99], [6.599, 3.22, 7.884], [0.977, 0.293, 7.798], [2.572, 4.368, 8.017], [8.242, 2.412, 11.759], [0.052, 10.438, 9.023], [0.425, 6.441, 11.358], [7.358, 8.937, 10.386], [10.41, 6.859, 5.195], [5.186, 8.155, 11.934], [3.802, 6.824, 6.371], [7.91, 2.332, 10.137], [9.294, 2.764, 6.26], [8.052, 4.82, 9.671], [5.089, 1.95, 5.988], [6.399, 7.71, 10.885], [2.97, 4.049, 9.554], [7.906, 3.385, 8.861], [2.057, 2.174, 11.107], [3.947, 0.714, 7.89], [5.189, 2.705, 14.337], [9.305, 6.053, 7.411], [10.432, 1.23, 9.952], [6.349, 5.993, 7.366], [4.15, 3.546, 11.933], [3.968, 3.602, 13.577], [7.565, 9.588, 8.86], [6.233, 4.165, 5.43], [0.284, 7.987, 11.984], [6.339, 5.727, 5.76], [6.504, 0.295, 8.634], [4.954, 0.629, 9.137], [1.169, 9.227, 11.444], [2.498, 0.951, 5.744], [7.126, 8.416, 7.841], [6.422, 2.822, 6.297], [9.533, 4.225, 5.535], [9.614, 5.619, 11.817], [5.617, 7.094, 9.624], [2.556, 2.963, 13.976], [4.547, 9.86, 10.067], [5.906, 7.376, 8.072], [1.832, 3.211, 19.59], [8.887, 3.094, 19.714], [4.072, 6.949, 16.726], [8.804, 7.112, 23.377], [5.139, 8.262, 19.655], [1.8, 8.367, 21.792], [3.643, 4.341, 20.12], [1.804, 0.392, 21.987], [3.553, 9.779, 22.276], [5.303, 8.367, 21.794], [7.172, 5.348, 18.24], [0.056, 5.963, 23.8], [3.553, 3.156, 23.747], [8.803, 5.64, 21.991], [0.053, 8.402, 23.749], [5.302, 3.116, 21.791], [7.049, 3.155, 23.746], [7.052, 8.405, 23.752], [3.554, 0.716, 23.801], [0.225, 1.077, 16.141], [6.914, 1.343, 16.161], [8.803, 9.992, 18.053], [3.553, 4.528, 22.276], [0.053, 9.777, 22.279], [5.192, 1.653, 17.98], [3.527, 1.86, 19.975], [0.054, 3.154, 23.745], [7.052, 0.715, 23.805], [1.804, 3.117, 21.791], [8.138, 7.076, 18.32], [0.075, 4.21, 20.224], [3.554, 5.965, 23.803], [1.892, 1.81, 18.02], [8.802, 8.367, 21.794], [5.305, 0.391, 21.987], [0.217, 0.435, 18.022], [3.384, 0.222, 16.13], [5.302, 5.642, 21.988], [6.78, 4.696, 16.289], [7.053, 9.778, 22.281], [8.791, 4.107, 18.022], [1.805, 7.112, 23.374], [5.242, 2.857, 19.744], [5.77, 9.275, 14.975], [6.867, 0.352, 17.962], [8.802, 0.391, 21.992], [3.665, 3.578, 16.458], [5.304, 1.862, 23.374], [1.687, 9.515, 18.053], [8.803, 1.863, 23.376], [5.303, 7.112, 23.377], [7.052, 5.966, 23.801], [5.249, 9.467, 17.955], [4.15, 8.824, 15.894], [3.538, 9.533, 20.156], [0.054, 0.715, 23.801], [1.804, 1.864, 23.374], [0.075, 7.228, 19.303], [0.036, 9.655, 20.141], [1.665, 8.296, 19.698], [7.052, 4.528, 22.276], [3.233, 7.12, 19.349], [0.054, 4.528, 22.275], [6.978, 9.289, 20.012], [7.11, 4.315, 20.13], [7.242, 1.728, 19.392], [8.895, 8.455, 19.542], [1.806, 5.642, 21.984], [5.539, 3.08, 16.393], [3.549, 8.406, 23.746], [8.802, 3.117, 21.792], [3.773, 5.552, 18.132], [1.812, 5.932, 11.929], [5.626, 6.499, 19.008], [2.266, 2.033, 15.834], [4.253, 5.183, 13.877], [9.088, 2.917, 15.368], [5.376, 4.162, 18.218], [6.574, 6.398, 14.592], [4.542, 0.194, 12.642], [0.594, 9.052, 14.96], [10.346, 1.796, 19.397], [3.369, 6.815, 12.97], [0.072, 5.884, 17.226], [1.938, 4.691, 18.227], [6.067, 0.694, 14.021], [2.915, 8.18, 14.454], [3.472, 0.4, 18.422]]}, "structure_after_r2SCAN": {"cell_angstrom": [10.5, 10.5, 29.0], "elements": "Si O O O O O O O O O Si Si O Si O O O O O Si O O Si Si Si O O Si O O O O O Si Si Si Si O O O Si O Si O O Si O Si O O O O O O O Si Si O O Si O Si Si O O Si O O O O O Si Hf Hf O Hf Hf O O O Hf O Hf O O O O O O O O O O O Hf Hf O O O O O O O O O O O Hf O O O Hf O Hf Hf O Hf O O Hf O Hf Hf O O Hf O O Hf O O Hf Hf O Hf O O O Hf O Hf O O Hf O O Lu O Tl O Tl O Tl O Lu Tl O Lu O Lu", "tags": "0100100000001111101000011001101000111101010101101010101100100110000111101112121222122222222111221122211212211212121112121222111221112121111212211111111111111111", "positions_angstrom": [[1.001, 0.464, 6.192], [0.849, 9.341, 9.879], [0.733, 9.462, 5.566], [10.414, 1.648, 5.851], [2.75, 8.915, 11.683], [9.079, 9.995, 8.53], [3.467, 5.588, 7.405], [7.79, 6.24, 5.204], [2.524, 7.428, 5.579], [0.857, 7.606, 7.517], [3.625, 1.691, 6.656], [9.263, 5.832, 5.787], [9.923, 2.488, 12.03], [4.26, 9.6, 11.619], [7.614, 1.329, 12.675], [7.729, 3.944, 12.146], [7.176, 6.509, 11.583], [1.061, 4.887, 7.754], [0.798, 0.17, 12.177], [0.24, 6.236, 8.147], [2.949, 3.075, 7.143], [9.174, 3.035, 7.884], [0.988, 7.881, 5.915], [8.138, 5.23, 11.255], [3.461, 2.946, 10.632], [4.939, 6.402, 5.256], [7.831, 2.153, 5.826], [0.611, 1.609, 11.366], [0.252, 6.47, 9.731], [4.55, 7.909, 7.336], [4.62, 1.996, 9.963], [6.599, 3.22, 7.884], [0.977, 0.293, 7.798], [2.572, 4.368, 8.017], [8.267, 2.436, 11.744], [0.05, 10.449, 9.026], [0.406, 6.474, 11.355], [7.354, 8.935, 10.381], [10.41, 6.859, 5.195], [5.174, 8.198, 11.924], [3.802, 6.824, 6.371], [7.919, 2.33, 10.129], [9.294, 2.764, 6.26], [8.047, 4.824, 9.664], [5.089, 1.95, 5.988], [6.379, 7.721, 10.887], [2.96, 4.064, 9.548], [7.906, 3.385, 8.861], [2.096, 2.17, 11.089], [3.947, 0.714, 7.89], [5.212, 2.848, 14.264], [9.305, 6.053, 7.411], [10.448, 1.254, 9.936], [6.349, 5.993, 7.366], [4.202, 3.626, 11.87], [3.994, 3.722, 13.504], [7.565, 9.588, 8.86], [6.233, 4.165, 5.43], [0.276, 8.02, 11.983], [6.339, 5.727, 5.76], [6.504, 0.295, 8.634], [4.96, 0.645, 9.134], [1.162, 9.26, 11.449], [2.498, 0.951, 5.744], [7.126, 8.416, 7.841], [6.422, 2.822, 6.297], [9.533, 4.225, 5.535], [9.591, 5.661, 11.814], [5.608, 7.102, 9.621], [2.561, 3.095, 13.848], [4.536, 9.884, 10.056], [5.906, 7.376, 8.072], [1.776, 3.534, 19.504], [8.868, 3.472, 19.653], [4.096, 7.202, 16.71], [8.776, 7.503, 23.305], [5.105, 8.597, 19.604], [1.772, 8.757, 21.721], [3.616, 4.712, 20.064], [1.775, 0.782, 21.915], [3.525, 10.169, 22.204], [5.274, 8.757, 21.723], [7.119, 5.68, 18.153], [0.028, 6.353, 23.728], [3.524, 3.546, 23.676], [8.775, 6.03, 21.919], [0.025, 8.793, 23.677], [5.273, 3.506, 21.719], [7.021, 3.545, 23.675], [7.024, 8.795, 23.68], [3.526, 1.106, 23.729], [0.178, 1.262, 16.072], [6.898, 1.548, 16.124], [8.788, 10.301, 18.0], [3.525, 4.918, 22.204], [0.025, 10.168, 22.207], [5.209, 1.945, 17.969], [3.49, 2.233, 19.89], [0.025, 3.545, 23.674], [7.024, 1.106, 23.734], [1.775, 3.508, 21.719], [8.075, 7.421, 18.263], [0.055, 4.589, 20.153], [3.526, 6.355, 23.732], [1.848, 2.107, 17.929], [8.774, 8.757, 21.723], [5.277, 0.782, 21.915], [0.197, 0.749, 17.992], [3.406, 0.453, 16.044], [5.274, 6.032, 21.916], [6.753, 4.934, 16.221], [7.024, 10.168, 22.209], [8.777, 4.495, 17.965], [1.776, 7.502, 23.303], [5.217, 3.216, 19.68], [5.772, 9.385, 14.919], [6.856, 0.632, 17.982], [8.774, 0.781, 21.92], [3.639, 3.669, 16.328], [5.275, 2.253, 23.303], [1.667, 9.826, 17.982], [8.775, 2.253, 23.304], [5.274, 7.503, 23.305], [7.023, 6.356, 23.729], [5.22, 9.75, 17.89], [4.137, 9.039, 15.85], [3.512, 9.898, 20.089], [0.025, 1.106, 23.73], [1.776, 2.255, 23.302], [0.037, 7.582, 19.254], [0.013, 10.03, 20.06], [1.627, 8.65, 19.642], [7.023, 4.919, 22.204], [3.204, 7.483, 19.318], [0.026, 4.918, 22.204], [6.943, 9.683, 19.925], [7.074, 4.679, 20.044], [7.259, 2.084, 19.338], [8.865, 8.789, 19.473], [1.778, 6.033, 21.913], [5.512, 3.304, 16.33], [3.521, 8.796, 23.674], [8.774, 3.507, 21.721], [3.74, 5.893, 18.17], [1.796, 5.966, 11.918], [5.598, 6.818, 19.013], [2.217, 2.2, 15.712], [4.269, 5.301, 13.815], [8.987, 3.102, 15.292], [5.31, 4.483, 18.122], [6.597, 6.644, 14.531], [4.568, 0.26, 12.612], [0.524, 9.277, 14.982], [10.33, 2.183, 19.315], [3.306, 6.925, 12.984], [0.019, 6.205, 17.166], [1.926, 4.993, 18.133], [6.071, 0.829, 14.027], [2.899, 8.346, 14.443], [3.458, 0.726, 18.347]]}, "run_times": ["melt and quench of 2 cells with the learned potential PET-MAD, 64 runs (160 atoms): 1,968 to 5,215 s each on 4 vCPUs (AMD EPYC, Intel Xeon).", "r²SCAN relaxation, 125 runs (160 atoms): 128 to 1,288 s each on 16 vCPUs (AMD EPYC, Intel Xeon).", "HSE06 single point, 4 runs (160 atoms): 514 to 918 s each on 16 vCPUs (AMD EPYC, Intel Xeon)."]}